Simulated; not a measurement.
{"formula": "Ca4Al5", "space_group": "P6_3/mmc", "property": "relaxed structure and formation energy", "method": {"name": "r²SCAN", "program": "dft", "known_error": "On alloys and other crystals with few anions or none in our tests, it missed measured formation enthalpies by 0.05 eV per atom and volumes by 1.5% on average. Its competing phases and elements may have used any of our builds. Put on one zero, their energies agreed within 0.13 meV per atom in nine of ten, but about one magnetic run in fifty ended in another state."}, "notes": ["A learned potential took the relaxation's first steps, and DFT finished it. No distortion of lower symmetry was looked for, except any that an order of spins or orbitals brings, so the crystal may be unstable against one.", "The hull is built from a list of measured and predicted phases of these elements, in the same method. Most of those were relaxed by a learned potential and then loosely by DFT, which in a few left the potential's cell as it was.", "The states at the Fermi level are averaged over about 0.1 eV.", "A label such as Ca1 counts that element's sites, in the structure's order.", "The formation energy is relative to fcc Ca and fcc Al.", "Our list of phases has no other structure of this formula, so none was compared."], "structure": {"cell": {"a": 5.619, "c": 16.602}, "sites": [["Ca", "4e", 0, 0, 0.1437], ["Ca", "4f", "1/3", "2/3", 0.0678], ["Al", "4f", "1/3", "2/3", 0.6199], ["Al", "6h", 0.4959, 0.9918, 0.25]], "relaxed_in": "r²SCAN", "before_relaxation": {"source": "a calculated one from the Open Quantum Materials Database", "space_group": "P6_3/mmc", "cell": {"a": 5.637, "c": 16.608}, "sites": [["Ca", "4e", 0, 0, 0.1436], ["Ca", "4f", "1/3", "2/3", 0.0679], ["Al", "4f", "1/3", "2/3", 0.6192], ["Al", "6h", 0.4956, 0.9912, 0.25]]}}, "values": {"formation_energy_eV_per_atom": -0.316, "energy_above_hull_meV_per_atom": 0, "cohesive_energy_eV_per_atom": 3.24, "band_gap_eV": 0.0, "states_at_fermi_level_per_eV_per_atom": 0.49, "unenhanced_sommerfeld_coefficient_mJ_per_K2_per_mol_of_atoms": 1.15, "density_g_per_cm3": 2.16, "volume_Å3_per_atom": 25.22, "magnetic_order": "none", "dimensions_of_bonding": 3, "is_polar": false, "nearest_neighbours_Å": {"Al–Al": 2.73, "Ca–Al": 3.12}, "neighbours": {"Ca1": "9 Al (3 at 3.27 and 6 at 3.32 Å) and 4 Ca (3 at 3.48 and 1 at 3.53 Å)", "Ca2": "7 Al (1 at 3.12, 3 at 3.36 and 3 at 3.41 Å) and 6 Ca (3 at 3.48 and 3 at 3.95 Å)", "Al1": "3 Al at 2.73 Å and 7 Ca (1 at 3.12, 3 at 3.27 and 3 at 3.36 Å)", "Al2": "6 Al (2 at 2.73, 2 at 2.74 and 2 at 2.88 Å) and 6 Ca (4 at 3.32 and 2 at 3.41 Å) [icosahedron]"}, "lowest_mixture_of_other_formulas": [{"formula": "CaAl", "space_group": "Pmmn", "share_of_atoms": 0.667, "formation_energy_eV_per_atom": -0.289, "structure_is_by_analogy": true}, {"formula": "CaAl2", "space_group": "Fd-3m", "share_of_atoms": 0.333, "formation_energy_eV_per_atom": -0.363, "structure_is_from": "the Materials Project"}], "energy_above_that_mixture_meV_per_atom": -2}, "notes_on_the_results": {"notes": ["The relaxed crystal is itself among the listed phases, one built by analogy with a form of Ba₄Al₅.", "No lower state came from starting with parallel or opposed spins. The first, coarse run had moments, which died in the relaxation."]}, "run_times": {"relaxation_and_ground_state": ["The learned potential PET-MAD, first guess at the structure, which DFT may not use (18 atoms): 10 s on 4 vCPUs (Intel Xeon).", "r²SCAN single point, 2 runs (18 atoms): 13 s (147 k-points, light settings) and 15 s (32 k-points, spin-polarised) on 4 vCPUs (AMD EPYC).", "r²SCAN single point, 8 runs (18 atoms): from 7 s (243 k-points) to 12 s (147 k-points, spin-polarised, light settings) on 16 vCPUs (AMD EPYC), summing to 76 s.", "r²SCAN relaxation (18 atoms, 147 k-points, spin-polarised, 4 steps): 16 s on 16 vCPUs (AMD EPYC).", "r²SCAN single point with band energies (18 atoms, 147 k-points, bands at 57 k-points): 11 s on 16 vCPUs (AMD EPYC).", "Together these used 30 vCPU-minutes."]}}